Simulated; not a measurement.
{"formula": "MoO(PO4)", "space_group": "Cc", "property": "lattice thermal conductivity", "of": {"temperature_K": 600}, "method": {"name": "the phonons' Boltzmann equation with three-phonon, four-phonon and isotope scattering but none by spins, and wave-like tunnelling between branches, on forces from r²SCAN+U", "program": "The DFT code, phono3py 4.13 and FourPhonon 1.3, with our own scripts for the force constants", "known_error": "In our test of r²SCAN near 300 K on 44 crystals that are bonded in three dimensions, it lay typically 13% above single crystals' measured values and 50% above polycrystals', and one in ten was off by a factor of 2. None of those was a metal or a magnet, or held hydrogen."}, "notes": ["The crystal is taken as perfectly ordered, and any mixing of its elements on one kind of site, as in a solid solution, would usually lower the conductivity, and greatly if their masses differ widely.", "The conductivity is a mean over directions, for the perfect lattice as it is at 0 K, whether or not that survives to this temperature.", "The force constants were fitted to the forces in 70 randomly displaced supercells, with Born charges found by perturbation theory with PBEsol+U, on the crystal as relaxed in that, with a U of 4.38 eV on Mo.", "The forces are those of the antiferromagnetic state that was calculated, at 0 K. Heat that the spins carry is left out, and so is their scattering of phonons. That scattering would lower the lattice's part, above all where the spins are disordered. In our test at 300 K, MnF₂, MnO and MnTe, and NiO and Fe₂O₃ with a U, came out at 0.7 to 1.4 times their measured conductivities, but Cr₂O₃ at 3.4 times.", "The strongest bonds set the cubic forces' share, which says little of a loosely held atom.", "The carriers' medians are weighted by the heat that each mode carries, and that of the free path needn't be the product of the other two. These medians follow whichever modes still carry the heat, so more scattering can raise them.", "The carriers' speed along a direction is only its part that way, and the figures that name no direction are of the mean.", "Branches are counted from the lowest at each wavevector.", "The phonons' mesh has 686 wavevectors, and a listed mode's share of the heat is that of all its equivalent wavevectors together. The modes nearest Γ also stand for the longer waves that the mesh misses, so their shares, and those of the lowest frequencies, depend on the mesh. The four-phonon rates are sampled at random, so the lifetime and share of a mode that is scattered mostly that way can be far off.", "Tunnelling between branches is in the conductivity, and is left out of the shares of the heat and of the medians.", "The grains' walls are taken to scatter every phonon. The values by axis within one grain have the bulk crystal's tunnelling.", "An element's sites are numbered in the order in which the structure lists them.", "The heat capacity and the diffusivity too are the vibrations' alone.", "Wavevectors q are in the reciprocal axes of the conventional cell.", "The remaining notes are on the crystal's structure and ground state.", "The gap in r²SCAN+U may be too narrow, but a U on Mo or W can also open a gap in a crystal that is really a metal.", "r²SCAN+U can choose the wrong magnetic order, or give one to a crystal that really has none.", "A U can give moments to a compound with one d electron that really has none, as it does the metal SrVO₃, and VO₂, whose ions really pair."], "caution": "The crystal's structure or ground state is in some doubt; see the notes after the results.", "values": {"conductivity_W_per_m_K": 2.5, "conductivity_by_axis_W_per_m_K": {"a": 3.4, "b": 1.7, "c": 2.9}, "principal_conductivities_W_per_m_K": [1.7, 2.4, 3.5], "isotopically_pure_conductivity_W_per_m_K": 2.5, "conductivity_in_100_nm_grains_W_per_m_K": 2.2, "conductivity_by_axis_within_one_100_nm_grain_W_per_m_K": {"a": 2.8, "b": 1.5, "c": 2.5}, "frequency_below_which_heat_is_carried_in_100_nm_grains_cm-1": {"50%": 72, "90%": 354}, "percent_of_heat_by_the_lowest_three_branches_in_100_nm_grains": 71, "lattice_thermal_diffusivity_mm2_per_s": 0.87, "isochoric_heat_capacity_MJ_per_m3_K": 2.89, "heat_carriers": {"median_free_path_nm": 11, "median_speed_km_per_s": 3.1, "median_lifetime_ps": 3.2, "percent_of_heat_capacity_that_carries_half_the_heat": 0.81}, "heat_carriers_along_the_best_direction": {"median_speed_km_per_s": 2.9, "median_lifetime_ps": 3.9, "percent_of_heat_capacity_that_carries_half_the_heat": 0.35}, "heat_carriers_along_the_worst_direction": {"median_speed_km_per_s": 2.0, "median_lifetime_ps": 3.4, "percent_of_heat_capacity_that_carries_half_the_heat": 0.45}, "frequency_below_which_heat_is_carried_cm-1": {"50%": 67, "90%": 313}, "percent_of_heat_by_frequency_cm-1": {"0 to 100": 73, "100 to 200": 13, "200 to 300": 4, "300 to 400": 3, "400 to 500": 1, "500 to 600": 1, "over 600": 5}, "percent_of_heat_by_branch": {"1": 22, "2": 27, "3": 27, "4": 3, "5": 2, "6": 2, "7 to 42": 18}, "modes_that_carry_the_most_heat": [{"branch": 3, "at": "q = (1/7, 0, −1/7)", "equivalent_wavevectors": 2, "frequency_cm-1": 67, "speed_km_per_s": 8.2, "lifetime_ps": 8.6, "percent_of_heat": 3.6}, {"branch": 3, "at": "q = (1/7, 1/7, −1/7)", "equivalent_wavevectors": 4, "frequency_cm-1": 71, "speed_km_per_s": 7.4, "lifetime_ps": 4.7, "percent_of_heat": 2.7}, {"branch": 3, "at": "q = (1/7, 0, 0)", "equivalent_wavevectors": 2, "frequency_cm-1": 46, "speed_km_per_s": 6.7, "lifetime_ps": 8.8, "percent_of_heat": 2.4}, {"branch": 3, "at": "q = (0, 1/7, 1/7)", "equivalent_wavevectors": 4, "frequency_cm-1": 48, "speed_km_per_s": 5.7, "lifetime_ps": 6.5, "percent_of_heat": 2.2}, {"branch": 3, "at": "q = (1/7, 1/7, 0)", "equivalent_wavevectors": 4, "frequency_cm-1": 55, "speed_km_per_s": 5.9, "lifetime_ps": 6.0, "percent_of_heat": 2.2}, {"branch": 3, "at": "q = (0, 0, 1/7)", "equivalent_wavevectors": 2, "frequency_cm-1": 43, "speed_km_per_s": 6.2, "lifetime_ps": 8.6, "percent_of_heat": 2.1}, {"branch": 2, "at": "q = (0, 1/7, 0)", "equivalent_wavevectors": 2, "frequency_cm-1": 22, "speed_km_per_s": 3.3, "lifetime_ps": 26, "percent_of_heat": 1.8}, {"branch": 2, "at": "q = (1/7, 0, −1/7)", "equivalent_wavevectors": 2, "frequency_cm-1": 24, "speed_km_per_s": 3.2, "lifetime_ps": 26, "percent_of_heat": 1.7}], "heat_capacity_weighted_anharmonic_linewidth_percent_of_frequency": 3.8, "cubic_forces_at_classical_thermal_displacements_percent_of_harmonic": 19, "four_phonon_percent_of_heat_carrying_phonons_scattering": 30, "tunnelling_percent_of_conductivity": 20}, "structure": {"cell": {"a": 7.456, "b": 7.125, "c": 7.38, "beta": 117.78}, "sites": [["Mo", "4a", 0, 0.2311, 0], ["P", "4a", 0.2071, 0.3667, 0.7092], ["O", "4a", 0.0513, 0.4933, 0.5417], ["O", "4a", 0.1019, 0.2342, 0.7935], ["O", "4a", 0.2131, 0.1681, 0.212], ["O", "4a", 0.3104, 0.2391, 0.6181], ["O", "4a", 0.3667, 0.4866, 0.8818]], "relaxed_in": "r²SCAN+U (U = 2.7 eV on Mo)", "starting_structure": "a calculated one from the Materials Project"}, "ground_state": {"method": "r²SCAN+U", "program": "dft", "energy_above_hull_meV_per_atom": 6, "magnetic_order": "antiferromagnetic"}, "notes_on_the_results": {"notes": ["The direction of the lowest principal value lies along b.", "The conductivity would be 43% higher without four-phonon scattering, and unchanged in the relaxation-time approximation.", "Our own correction for the longest sound waves, which phono3py's mesh samples poorly, gives 11% of the conductivity.", "Tunnelling isn't calculated again for the mean values without four-phonon scattering, with one isotope of each element and in grains, but is held at 0.50 W/(m K).", "By the fitted force constants, the lowest optical mode at Γ is 109 cm⁻¹, with 87% of its kinetic energy on O (23% on O1 and 22% on O5) and 11% on P; and the lowest mode of the waves that double the cell, at q = (1/2, 1/2, 1/2), is 55 cm⁻¹, with 56% of its kinetic energy on Mo and 38% on O.", "A separate calculation of its harmonic spectrum, by frozen waves, found no imaginary mode at its own wavevectors.", "The remaining notes are on the crystal's structure and ground state.", "The crystal lies 6 meV per atom above another structure of this formula, one from the Materials Project in space group P4/n."]}, "run_times": {"this_property": ["Drawing of randomly displaced supercells: 3 s on 4 vCPUs (AMD EPYC).", "r²SCAN+U single point, 5 runs (spin-polarised): from 4 s (84 atoms, 2×2×2 k-mesh) to 6 s (140 atoms, 9 k-points) on one H100 GPU, summing to 26 s.", "r²SCAN+U single point, 29 runs (spin-polarised): from 90 s (84 atoms, 2×2×2 k-mesh) to 14 min (84 atoms, 12 k-points) on 4 vCPUs, summing to 1.7 h.", "r²SCAN+U single point, 40 runs (spin-polarised): from 36 s (84 atoms, 2×2×2 k-mesh) to 2.8 min (140 atoms, 2×2×2 k-mesh) on 16 vCPUs, summing to 64 min.", "PBEsol+U single point, 3 runs (28 atoms, spin-polarised): from 39 s (36 k-points) to 80 s (5×5×5 k-mesh) on 4 vCPUs (Intel Xeon), summing to 2.8 min.", "PBEsol+U search for the lowest filling of the orbitals (28 atoms, 8 k-points, spin-polarised, light settings): 59 s on 4 vCPUs (Intel Xeon 6975P-C).", "PBEsol+U relaxation (28 atoms, 36 k-points, spin-polarised, 7 steps): 29 s on 16 vCPUs (AMD EPYC).", "PBEsol+U single point with band energies, 2 runs (28 atoms, 5×5×5 k-mesh, spin-polarised): 1.8 min (bands at 20 k-points) and 4.9 min (bands at 76 k-points) on 4 vCPUs (Intel Xeon).", "PBEsol+U DFPT permittivity and Born charges with their ground state (28 atoms, 48 k-points, 96-point k-mesh for the field's response in a reduced basis, spin-polarised): 7.0 min on 16 vCPUs (Intel Xeon).", "phono3py and FourPhonon, phonon Boltzmann transport with three-phonon scattering and randomly sampled four-phonon processes, after a fit of force constants to given forces (14 atoms, 686 three-phonon q-points): 12 min on 16 vCPUs (AMD EPYC).", "Together these used 30 vCPU-hours and 26 s of an H100."]}}